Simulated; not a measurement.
{"formula": "MgCuP", "space_group": "Pnma", "property": "electric field gradients and quadrupole couplings", "method": {"name": "r²SCAN", "program": "dft", "known_error": "In our tests on 74 crystals, 83 quadrupole couplings of various elements lay typically 10% from the measured ones, and within 25% four times in five, though small ones can be far off."}, "notes": ["The gradients are for atoms at rest. Vzz is the tensor's principal value of largest size. A coupling is the size of eQVzz/h, for the isotope's tabulated quadrupole moment Q (Stone, IAEA, INDC(NDS)-0833, 2021)."], "caution": "The crystal's structure or ground state is in some doubt; see the notes after the results.", "structure": {"cell": {"a": 6.495, "b": 3.823, "c": 7.088}, "sites": [["Mg", "4c", 0.0311, 0.25, 0.1802], ["Cu", "4c", 0.1254, 0.25, 0.5615], ["P", "4c", 0.2537, 0.25, 0.8785]], "relaxed_in": "r²SCAN", "starting_structure": "a calculated one from the Materials Project"}, "values": {"sites": {"Mg": {"Vzz_1e21_V_per_m2": -0.51, "asymmetry": 0.5, "isotope": "25Mg", "quadrupole_coupling_size_MHz": 2.44, "highest_NQR_line_MHz": 0.702}, "Cu": {"Vzz_1e21_V_per_m2": 0.63, "asymmetry": 0.25, "Vzz_axis": "along b", "isotope": "63Cu", "quadrupole_coupling_size_MHz": 3.38, "highest_NQR_line_MHz": 1.71}, "P": {"Vzz_1e21_V_per_m2": 2.9, "asymmetry": 0.66}}}, "ground_state": {"method": "r²SCAN", "program": "dft", "energy_above_hull_meV_per_atom": 0, "magnetic_order": "none"}, "notes_on_the_results": {"notes": ["By Löwdin's projections, Cu's d orbitals hold 9.80 electrons, and dxy + dx²−y² − (dxz + dyz)/2 − dz² is 0.00, with z along the axis of Vzz. These counts move charge from anions to cations, so they compare only between sites with like neighbours, and to about 0.03 electron. A positive imbalance makes Vzz more positive, but uneven p orbitals, which aren't counted, often outweigh it.", "The remaining notes are on the crystal's structure and ground state.", "In r²SCAN, a gap as narrow as this crystal's is often half the real one, or less."]}, "run_times": {"this_property": ["r²SCAN single point with electric field gradients (12 atoms, 224 k-points): 8 s on 4 vCPUs (AMD EPYC).", "r²SCAN single point (12 atoms, 224 k-points): 11 s on 4 vCPUs (AMD EPYC).", "Together these used 76 vCPU-seconds."]}}